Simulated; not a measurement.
{"formula": "TiCo6P4", "space_group": "P-6m2", "property": "electric field gradients and quadrupole couplings", "method": {"name": "r²SCAN", "program": "dft", "known_error": "In our tests on 74 crystals, none a known magnet or with a U, 83 quadrupole couplings lay typically 10% from the measured ones, but small ones can be far off, and in four salts with nearly degenerate d orbitals Fe's Mössbauer splittings were mostly 1.6 to 3 times too large."}, "notes": ["The gradients are for atoms at rest. Vzz is the tensor's principal value of largest size. A coupling is the size of eQVzz/h, for the isotope's tabulated quadrupole moment Q (Stone, IAEA, INDC(NDS)-0833, 2021). A site's number counts its element's sites in the structure's order.", "The gradients are those of the magnetic state, whose order, uneven filling of the orbitals or slight distortion can give a site a gradient or an asymmetry that the structure's symmetry forbids. Where it makes a site's atoms differ, the largest is given. An NQR line leaves out the hyperfine field of that order, which would split it.", "The remaining notes are on the crystal's structure and ground state.", "r²SCAN puts the magnetic metals Cr, Fe and Co too low in energy beside many of their compounds, so one that has been made can seem unstable, most of all where that element is among its competing phases.", "r²SCAN can give a metal moments that are too large, or that the real one lacks, and can choose the wrong order."], "caution": "Some of these results are doubtful; see the notes after them.", "values": {"sites": {"Ti": {"Vzz_1e21_V_per_m2": -1.56, "asymmetry": 0.0, "isotope": "49Ti", "quadrupole_coupling_size_MHz": 9.34, "highest_NQR_line_MHz": 2.0}, "Co1": {"Vzz_1e21_V_per_m2": 3.08, "asymmetry": 0.45, "Vzz_axis": "at right angles to c", "isotope": "59Co", "quadrupole_coupling_size_MHz": 31.3, "highest_NQR_line_MHz": 6.57}, "Co2": {"Vzz_1e21_V_per_m2": 1.74, "asymmetry": 0.85, "Vzz_axis": "at right angles to c", "isotope": "59Co", "quadrupole_coupling_size_MHz": 17.7, "highest_NQR_line_MHz": 3.49}, "P1": {"Vzz_1e21_V_per_m2": -0.8, "asymmetry": 0.0}, "P2": {"Vzz_1e21_V_per_m2": 3.25, "asymmetry": 0.62}}}, "structure": {"cell": {"a": 6.446, "c": 3.387}, "sites": [["Ti", "1a", 0, 0, 0], ["Co", "3j", 0.534, 0.466, 0], ["Co", "3k", 0.1986, 0.8014, 0.5], ["P", "1c", "1/3", "2/3", 0], ["P", "3k", 0.8154, 0.1846, 0.5]], "relaxed_in": "r²SCAN", "starting_structure": "a calculated one, made by putting other elements into a structure from the Materials Project or the Crystallography Open Database and relaxing it with the learned potential PET-OMat"}, "ground_state": {"method": "r²SCAN", "program": "dft", "energy_above_hull_meV_per_atom": 32, "magnetic_order": "ferromagnetic"}, "notes_on_the_results": {"notes": ["By Löwdin's projections, Co1's d orbitals hold 8.00 electrons, and dxy + dx²−y² − (dxz + dyz)/2 − dz² is +0.07, with z along the axis of Vzz; Co2's d orbitals hold 8.02 electrons, and dxy + dx²−y² − (dxz + dyz)/2 − dz² is +0.10, with z along the axis of Vzz. These counts move charge from anions to cations, so they compare only between sites with like neighbours, and to about 0.03 electron. A positive imbalance makes Vzz more positive, but uneven p orbitals, which aren't counted, often outweigh it.", "At Ti, P1 and P2, a coarser mesh of k-points may change the gradient by up to a quarter, or by 0.04 × 10²¹ V/m² where it is small.", "Where the asymmetry is near 1, Vzz's sign and axis say little."]}, "run_times": {"this_property": ["r²SCAN single point with electric field gradients, 2 runs (11 atoms, spin-polarised): 47 s (960 k-points) and 1.8 min (1,900 k-points) on 16 vCPUs (AMD EPYC).", "r²SCAN single point (11 atoms, 1,024 k-points, spin-polarised): 61 s on 16 vCPUs (AMD EPYC).", "Together these used 57 vCPU-minutes."]}}